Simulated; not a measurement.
{"material": "amorphous SiO₂/largely crystalline HfO₂ with an oxide layer of 50% Al and 50% Ca, at 3.6×10¹⁴ cations/cm²", "family": "thinner and thicker dipole layers between amorphous silica and largely crystalline hafnia", "design": {"dopant": "Al", "codopant": "Ca", "share": 50, "cations": 4}, "added_cations_1e14_per_cm2": {"Al": 1.81, "Ca": 1.81}, "method": "Learned potentials made this structure. NEP89 quenched the two films, and PET-MAD relaxed them, and then, with every mass set to 25 u, melted the middle of the stack at 5000 K, held it at 3200 K for 4.5 ps, cooled it to 1400 K in 9 ps and then to 100 K, and relaxed it. r²SCAN at 500 eV (PAW, Γ point, dipole correction) then relaxed it for up to 12 steps, towards 0.12 eV/Å. Atoms tagged 0 stayed where the potentials put them, and those tagged 2 moved as one body. The undoped stacks' and crystalline oxides' values were calculated beforehand in the DFT code, with the same PAW files. A threshold shift is the vacuum step of a blank, which is the same stack with a layer of HfO₂, less this stack's. The blank's layer has as many cations as this one. What HSE06 adds to the blank is taken from a blank with eight. No cell was tested for whether bonds still join the silica to the hafnia.", "check_against_measurements": "At this dose the method failed its check. With La, Al and Y, mean shifts from the blank were 0.165 V off, where predicting no shift gives 0.166, though the three came out in the measured order. From the stack with no layer, which wasn't the check's zero, they were 0.05 V off. The measured values were interpolated or scaled from other doses, and the other elements and quantities are unchecked at this one. Measured with Al alone, in other stacks: +40 mV for each 10¹⁴/cm² (Suarez-Segovia et al., IEEE Electron Device Letters), and +0.12 V for 0.56 nm of its oxide (Zheng et al., IEEE Transactions on Electron Devices, 2022). No measured shift was compared for Ca.", "limits": "There is no silicon channel, gate metal or fixed charge, and the layer was put at the interface by hand. The potentials have no explicit long-range electrostatics. PET-MAD's energies favour large dipoles more than r²SCAN's do, so it probably exaggerates differences between layers. The slab's free faces can set its gap. The melt's height is fixed by an assumed volume for each oxide, which the added thickness mostly repeats.", "note": "This is one small glass. Its step scatters from glass to glass by 0.6 to 1.2 V, depending on the layer, so only the mean of many is a prediction. A state's shares are as the DFT code divides it among the atoms, and another division would give other shares.", "zero_of_the_shifts": "The blank only adds HfO₂ to HfO₂, which should shift nothing, yet its vacuum step lies 0.21 ± 0.05 V from that of the stack with no layer, for an unknown cause. So the zero of these shifts is unsure by about that much, and those from the blank were mostly more negative than the measured ones.", "threshold_shift_of_all_cells_V": {"mean": -0.305, "standard_error": 0.076, "cells": 128, "mean_from_the_stack_with_no_layer": -0.091}, "r2SCAN": {"vacuum_step_hafnia_less_silica_eV": -1.91, "slab_gap_eV": 3.673, "highest_filled_state_shares": {"O": 0.94, "Si": 0.05, "Hf": 0.0, "Ca": 0.02, "Al": 0.0}, "lowest_empty_state_shares": {"O": 0.47, "Si": 0.01, "Hf": 0.5, "Ca": 0.01, "Al": 0.01}, "threshold_shift_V": 0.911, "largest_force_left_eV_per_angstrom": 0.219, "dopants": {"Al": {"effective_coordination_number": 3.94, "oxygen_bond_angstrom": 1.763, "share_of_its_oxygens_on_Si": 0.25, "share_of_its_oxygens_on_Hf": 0.88}, "Ca": {"effective_coordination_number": 4.4, "oxygen_bond_angstrom": 2.334, "share_of_its_oxygens_on_Si": 0.5, "share_of_its_oxygens_on_Hf": 0.8}}, "Si_O_Si_bridges": 41, "oxygens_on_one_Si": 15, "O_O_bonds": 0}, "structure_from_the_learned_potentials": {"cell_angstrom": [10.5, 10.5, 27.0], "elements": "O O Si O O O O Si Si O O Si O O O Si O O Si Si Si O O Si O O O Si O O Si Si O O O O O Si Si O O O Si Si O O Si O O Si O O O O O O O O O Si O Si Si O O O O Si Si O O Si O Hf O Hf O Hf Hf O O Hf Hf O O O O Hf O O O O O O O Hf O Hf O Hf O Hf O O Hf O O Hf O O O Hf O Hf O O O O O Hf O O O Hf O O O O Hf Hf O Hf Hf Hf O O O Hf O O O O O Hf O Ca O Ca Al O O Al O", "tags": "011101000101001110010010000011001100010010101110111010100001101011110111112211121121222211222112111112122111222222221111121112121221121222211222111111111", "positions_angstrom": [[2.293, 9.936, 7.014], [7.905, 0.602, 9.935], [3.61, 6.909, 11.202], [0.847, 3.804, 11.714], [10.026, 10.475, 7.22], [7.569, 5.685, 11.675], [7.614, 9.796, 5.911], [3.198, 8.731, 6.42], [0.568, 2.601, 8.487], [4.48, 10.308, 12.856], [9.346, 1.275, 5.123], [4.351, 0.5, 11.4], [1.461, 1.271, 8.495], [9.196, 4.045, 5.254], [5.081, 1.951, 11.644], [5.22, 5.4, 9.109], [4.164, 7.125, 12.712], [6.15, 9.936, 8.066], [1.002, 10.329, 7.914], [7.983, 2.467, 13.264], [3.392, 6.002, 7.296], [3.493, 7.612, 7.573], [6.413, 6.072, 14.003], [0.441, 7.893, 5.62], [5.853, 1.203, 6.105], [0.282, 7.858, 7.261], [1.754, 5.787, 7.363], [6.083, 5.442, 6.562], [7.351, 3.935, 13.658], [5.36, 10.416, 10.303], [0.398, 6.431, 8.072], [9.341, 2.633, 6.043], [5.705, 4.096, 9.946], [3.259, 3.312, 10.784], [2.081, 8.043, 5.348], [0.166, 2.857, 6.945], [4.703, 9.292, 5.938], [1.959, 4.245, 10.62], [6.062, 10.117, 6.45], [10.09, 9.16, 5.039], [1.487, 3.996, 14.466], [6.029, 2.026, 8.565], [0.839, 5.548, 14.672], [9.2, 10.286, 5.814], [1.016, 9.549, 9.424], [1.343, 3.856, 9.167], [1.914, 9.438, 10.785], [9.614, 5.577, 7.476], [10.203, 1.157, 11.689], [4.806, 3.445, 11.132], [9.714, 2.419, 9.418], [6.267, 6.156, 8.005], [5.117, 4.43, 12.385], [4.55, 5.86, 6.095], [2.788, 0.342, 11.001], [10.116, 6.56, 5.108], [7.469, 5.895, 5.789], [5.995, 3.833, 6.566], [8.076, 2.392, 7.023], [6.417, 0.534, 9.238], [3.026, 8.28, 10.602], [9.087, 5.544, 5.899], [9.034, 1.597, 10.638], [3.85, 4.76, 8.266], [1.993, 5.683, 16.085], [1.473, 1.201, 14.509], [4.832, 6.518, 10.196], [1.227, 8.462, 13.767], [6.465, 2.39, 7.048], [8.091, 2.537, 11.645], [0.273, 6.507, 9.632], [6.557, 5.077, 12.69], [6.263, 1.946, 17.185], [6.413, 8.528, 16.653], [4.598, 0.533, 19.952], [8.09, 1.795, 21.531], [2.409, 9.077, 14.75], [0.908, 6.244, 17.818], [2.621, 3.73, 16.368], [6.336, 2.946, 21.96], [4.706, 4.394, 16.339], [8.376, 5.555, 14.8], [9.836, 4.38, 20.428], [9.382, 2.474, 14.054], [4.597, 5.782, 19.946], [9.843, 0.504, 21.905], [1.086, 0.538, 19.947], [4.592, 7.042, 21.528], [7.927, 9.77, 16.332], [3.025, 7.14, 18.117], [9.845, 8.195, 21.958], [8.093, 8.511, 20.145], [4.594, 8.509, 20.139], [6.309, 7.038, 18.002], [4.867, 9.996, 16.121], [4.59, 1.795, 21.531], [6.151, 9.794, 18.297], [4.57, 5.888, 17.83], [10.32, 10.455, 17.079], [5.674, 0.009, 14.314], [1.036, 2.656, 16.954], [1.087, 1.795, 21.53], [9.942, 5.361, 13.608], [1.086, 3.262, 20.138], [1.089, 7.046, 21.525], [9.862, 4.811, 18.338], [1.088, 8.077, 16.85], [0.602, 2.336, 13.158], [6.346, 0.504, 21.902], [4.589, 3.256, 20.136], [2.839, 5.753, 21.89], [9.842, 9.632, 20.431], [8.085, 5.788, 19.948], [2.838, 4.376, 20.426], [8.087, 3.261, 20.14], [1.081, 5.786, 19.945], [3.483, 1.836, 16.605], [2.858, 4.539, 18.255], [7.041, 1.319, 13.871], [9.664, 8.649, 16.334], [4.638, 7.281, 15.916], [2.84, 8.193, 21.956], [2.898, 10.082, 17.841], [4.729, 0.724, 17.803], [9.578, 7.401, 18.077], [6.34, 5.753, 21.904], [10.166, 5.893, 15.905], [6.34, 8.194, 21.961], [3.001, 8.478, 16.579], [6.345, 9.628, 20.434], [8.098, 0.537, 19.949], [1.51, 0.88, 16.456], [8.19, 5.897, 17.893], [6.338, 4.38, 20.43], [2.488, 5.73, 11.03], [9.837, 2.946, 21.958], [2.84, 0.503, 21.898], [8.091, 7.042, 21.532], [2.839, 2.944, 21.956], [7.963, 7.168, 16.033], [6.222, 8.664, 14.377], [1.092, 8.512, 20.134], [9.836, 5.754, 21.9], [2.843, 9.628, 20.431], [6.323, 4.56, 18.373], [8.356, 1.05, 17.637], [7.761, 4.416, 16.329], [9.742, 5.604, 11.295], [5.127, 7.27, 14.129], [1.21, 9.046, 12.232], [10.275, 8.735, 14.458], [6.225, 3.653, 16.864], [1.457, 6.834, 13.825]]}, "structure_after_r2SCAN": {"cell_angstrom": [10.5, 10.5, 27.0], "elements": "O O Si O O O O Si Si O O Si O O O Si O O Si Si Si O O Si O O O Si O O Si Si O O O O O Si Si O O O Si Si O O Si O O Si O O O O O O O O O Si O Si Si O O O O Si Si O O Si O Hf O Hf O Hf Hf O O Hf Hf O O O O Hf O O O O O O O Hf O Hf O Hf O Hf O O Hf O O Hf O O O Hf O Hf O O O O O Hf O O O Hf O O O O Hf Hf O Hf Hf Hf O O O Hf O O O O O Hf O Ca O Ca Al O O Al O", "tags": "011101000101001110010010000011001100010010101110111010100001101011110111112211121121222211222112111112122111222222221111121112121221121222211222111111111", "positions_angstrom": [[2.293, 9.936, 7.014], [7.83, 0.693, 10.022], [3.476, 6.909, 11.06], [0.865, 3.678, 11.709], [10.026, 10.475, 7.22], [7.404, 5.893, 12.166], [7.614, 9.796, 5.911], [3.198, 8.731, 6.42], [0.568, 2.601, 8.487], [4.405, 10.562, 12.864], [9.346, 1.275, 5.123], [4.327, 0.538, 11.333], [1.461, 1.271, 8.495], [9.196, 4.045, 5.254], [5.103, 1.988, 11.426], [5.206, 5.432, 9.079], [3.929, 7.183, 12.568], [6.15, 9.936, 8.066], [1.002, 10.329, 7.914], [7.879, 2.642, 13.081], [3.392, 6.002, 7.296], [3.493, 7.612, 7.573], [5.88, 6.053, 14.099], [0.441, 7.893, 5.62], [5.853, 1.203, 6.105], [0.282, 7.858, 7.261], [1.754, 5.787, 7.363], [6.083, 5.442, 6.562], [6.963, 3.895, 13.611], [5.347, 10.35, 10.306], [0.398, 6.431, 8.072], [9.341, 2.633, 6.043], [5.772, 4.165, 9.913], [3.226, 3.267, 10.538], [2.081, 8.043, 5.348], [0.166, 2.857, 6.945], [4.703, 9.292, 5.938], [1.908, 4.194, 10.59], [6.062, 10.117, 6.45], [10.09, 9.16, 5.039], [1.213, 4.1, 14.365], [6.029, 2.026, 8.565], [0.534, 5.68, 14.413], [9.2, 10.286, 5.814], [0.923, 9.547, 9.355], [1.251, 3.902, 9.137], [1.879, 9.46, 10.652], [9.614, 5.577, 7.476], [10.01, 1.208, 11.794], [4.741, 3.455, 10.956], [9.716, 2.396, 9.398], [6.267, 6.156, 8.005], [4.823, 4.471, 12.23], [4.55, 5.86, 6.095], [2.785, 0.332, 10.881], [10.116, 6.56, 5.108], [7.469, 5.895, 5.789], [5.995, 3.833, 6.566], [8.076, 2.392, 7.023], [6.385, 0.534, 9.255], [2.913, 8.254, 10.406], [9.087, 5.544, 5.899], [8.978, 1.694, 10.641], [3.85, 4.76, 8.266], [1.641, 5.941, 15.811], [1.085, 1.247, 14.832], [4.782, 6.543, 10.15], [1.039, 8.498, 13.489], [6.465, 2.39, 7.048], [8.188, 2.928, 11.488], [0.173, 6.461, 9.632], [6.16, 5.114, 12.803], [5.938, 2.279, 16.632], [6.161, 8.781, 16.4], [4.379, 0.941, 19.591], [7.871, 2.203, 21.17], [2.334, 8.974, 14.359], [0.652, 6.69, 17.493], [2.293, 3.985, 16.198], [6.117, 3.354, 21.598], [4.371, 4.678, 16.042], [8.121, 5.939, 14.376], [9.617, 4.789, 20.067], [9.173, 2.638, 14.035], [4.378, 6.191, 19.585], [9.624, 0.912, 21.544], [0.868, 0.946, 19.586], [4.373, 7.45, 21.167], [7.552, 10.152, 15.74], [2.731, 7.486, 17.761], [9.627, 8.604, 21.597], [7.874, 8.919, 19.783], [4.376, 8.918, 19.778], [6.091, 7.35, 17.752], [4.578, 10.253, 15.864], [4.372, 2.203, 21.17], [6.058, 10.213, 17.945], [4.299, 6.204, 17.487], [9.839, 10.693, 17.142], [5.786, 0.161, 14.184], [0.698, 3.042, 16.99], [0.869, 2.204, 21.168], [9.705, 5.282, 13.37], [0.868, 3.67, 19.777], [0.87, 7.454, 21.163], [9.653, 5.211, 17.988], [0.832, 8.563, 16.535], [0.429, 2.343, 13.272], [6.128, 0.913, 21.541], [4.371, 3.665, 19.775], [2.62, 6.161, 21.529], [9.624, 10.041, 20.07], [7.867, 6.196, 19.586], [2.62, 4.784, 20.064], [7.868, 3.67, 19.779], [0.862, 6.194, 19.583], [3.106, 2.159, 16.576], [2.63, 4.93, 17.972], [7.084, 1.279, 13.29], [9.377, 8.993, 15.988], [4.387, 7.57, 15.774], [2.621, 8.601, 21.595], [2.676, 10.385, 17.721], [4.495, 1.059, 17.466], [9.321, 7.774, 17.707], [6.122, 6.161, 21.543], [9.851, 6.303, 15.516], [6.121, 8.603, 21.6], [2.768, 8.864, 16.272], [6.127, 10.036, 20.072], [7.879, 0.946, 19.588], [1.091, 1.196, 16.819], [7.964, 6.218, 17.509], [6.12, 4.788, 20.069], [2.431, 5.682, 10.925], [9.619, 3.355, 21.597], [2.621, 0.912, 21.537], [7.873, 7.451, 21.171], [2.62, 3.353, 21.595], [7.725, 7.54, 15.726], [5.965, 8.741, 14.14], [0.873, 8.921, 19.773], [9.618, 6.162, 21.539], [2.624, 10.037, 20.07], [6.086, 4.861, 17.985], [7.91, 1.312, 17.308], [7.518, 4.818, 15.959], [9.439, 5.307, 11.057], [4.79, 7.437, 13.997], [1.062, 9.142, 12.008], [10.114, 8.934, 14.166], [5.971, 4.02, 16.422], [1.116, 6.87, 13.437]]}, "run_times": ["melt and quench of 2 cells with the learned potential PET-MAD, 64 runs (153 atoms): 3,004 to 7,152 s each on 4 vCPUs (AMD EPYC).", "r²SCAN relaxation, 128 runs (153 atoms): 80 to 699 s each on 16 vCPUs (AMD EPYC, Intel Xeon).", "HSE06 single point, 4 runs (153 atoms): 375 to 753 s each on 16 vCPUs (AMD EPYC, Intel Xeon)."]}